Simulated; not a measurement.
{"formula": "ZrNiGa", "space_group": "P-62m", "property": "pair of antisites", "of": {"defect": "Ga and Ni on each other's sites", "charge": 0}, "method": {"name": "r²SCAN supercell, relaxed in a fixed cell", "program": "dft", "known_error": "It wasn't checked against measurement; in our tests larger cells changed it by up to 0.52 eV, and may change it by more where the two atoms aren't neighbours or leave their sites."}, "notes": ["Two nearby atoms of unlike elements, from among Ga, Ni and Zr, were exchanged in a supercell of 54 atoms that repeats every 9.7 Å, and all atoms were relaxed in the fixed cell.", "An element's sites are numbered in the order in which the structure lists them."], "structure": {"cell": {"a": 6.851, "c": 3.441}, "sites": [["Zr", "3f", 0.4032, 0, 0], ["Ni", "1a", 0, 0, 0], ["Ni", "2d", "1/3", "2/3", 0.5], ["Ga", "3g", 0.7415, 0, 0.5]], "relaxed_in": "r²SCAN", "starting_structure": "a calculated one from the Materials Project"}, "values": {"energy_to_exchange_two_nearby_atoms_eV": 1.15}, "ground_state": {"method": "r²SCAN", "program": "dft", "energy_above_hull_meV_per_atom": 0, "magnetic_order": "none"}, "notes_on_the_results": {"notes": ["The cheapest pair that stays exchanged is Ga–Ni2 (2.58 Å), whose exchange takes 1.15 eV.", "The mean distance to the atoms that were nearest to each site goes from 2.52 to 2.57 Å with Ni on Ga's site (3 Ni and 1 Ga) and from 2.66 to 2.72 Å with Ga on Ni2's site (6 Zr, 1 Ni and 2 Ga, which end at 2.50 to 2.82 Å).", "A learned potential (PET-OMat) gave DFT its first guesses. It finds the crystal itself ready to distort, which may be its own error, so it didn't look for other minima, and one may be lower. Also relaxed: Ga–Ni1 (2.47 Å), 0.58 eV higher; Ni1–Zr (2.76 Å), 2.05 eV higher; Ni1–Zr (4.09 Å), 3.96 eV higher; Ni1–Zr (4.41 Å), 4.23 eV higher; Ni2–Zr (5.12 Å), 4.88 eV higher; Ni2–Zr (5.57 Å), 5.07 eV higher. Part of that comparison is only on the relaxation's coarser k-points. Ni2–Zr (2.70 Å) doesn't count, since on relaxing one of the two atoms goes back to its own site. Further pairs were relaxed only with that potential, which puts Ga–Zr (2.97 Å) and Ga–Zr (2.89 Å) higher, though it can misrank them."]}, "run_times": {"this_property": ["The learned potential PET-OMat, relaxations of a supercell with an antisite pair, 2 runs (54 atoms): 32 s (4 defect positions) and 43 s (6 defect positions) on 16 vCPUs (AMD EPYC).", "r²SCAN relaxation in a fixed cell, 12 runs (54 atoms, 3×3×3 k-mesh): from 52 s (4 steps) to 4.3 min (15 steps) on 16 vCPUs, summing to 27 min.", "r²SCAN single point, 18 runs: from 34 s (9 atoms, 1,050 k-points) to 4.1 min (54 atoms, 175 k-points) on 16 vCPUs, summing to 48 min.", "r²SCAN single point (9 atoms, 162 k-points): 16 s on 4 vCPUs (AMD EPYC).", "Together these used 20 vCPU-hours.", "Its runs, timed or not, include those on the perfect crystal."]}}